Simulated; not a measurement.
{"formula": "Rb2Ti6O13", "space_group": "C2/m", "property": "phonon spectrum", "method": {"name": "harmonic phonons by finite displacements in r²SCAN", "program": "The DFT code for the forces and phonopy 4.13 for the interpolation, with our own scripts for the force constants and sums", "known_error": "In our tests of r²SCAN on insulators without moments, the highest optical frequency at Γ, without any longitudinal shift, was typically 1.3% from the measured one (91 crystals) and the entropy at 298 K 1.2% (62), with nine in ten within about 6 and 4%, but one soft polar mode was 30% too low."}, "notes": ["The force constants are from frozen waves at 6 distinct wavevectors, on a superlattice that is at least 7 Å across.", "The LO–TO splitting is from Born charges and ε∞ found by perturbation theory with r²SCAN.", "The optical frequencies at Γ are without the shift of the longitudinal modes.", "The sums over the modes are given whether or not the crystal survives to each temperature, and leave out anharmonicity and thermal expansion.", "An instability between the calculated wavevectors could be missed, as could a weak one to a uniform strain.", "The Debye temperature is that of a Debye spectrum with the same mean frequency, and can lie far from the usual one, which rests on the sound waves.", "The dispersion's lines are in the reciprocal axes of the conventional cell, and run from Γ up to the wave that doubles the primitive cell. A point with * is interpolated, which is least sure for the lowest branches, and can make a real mode imaginary. At ζ = 0 the longitudinal modes have their shift for that direction. On a superlattice under 10 Å across, a low mode with * can be off by half or more, as one was in our test of HfVGe. Here the interpolation may well make the lowest modes too soft.", "Wavevectors q are in the reciprocal axes of the conventional cell.", "The remaining notes are on the crystal's structure and ground state.", "In a wide-gap oxide of Ti, V, Nb, Ta, Mo or W, the gap in r²SCAN is typically 0 to 15% below the measured edge of absorption, by our tests."], "caution": "Some of these results are doubtful; see the notes after them.", "values": {"has_imaginary_modes": false, "highest_frequency_cm-1": 934, "optical_frequencies_at_gamma_cm-1": [71, 78, 92, 99, 104, 116, 118, 131, 132, 142, 176, 177, 196, 197, 219, 228, 232, 232, 245, 247, 250, 252, 275, 278, 279, 284, 297, 299, 302, 307, 307, 319, 326, 335, 360, 378, 381, 395, 409, 410, 418, 446, 457, 458, 479, 494, 506, 519, 548, 574, 585, 613, 618, 629, 669, 696, 745, 751, 840, 901], "highest_longitudinal_frequency_at_gamma_cm-1": 934, "frequencies_at_zone_boundary_cm-1": {"q = (0, 0, 1/2)": [52, 64, 68, 72, 76, 77, 108, 116, 126, 126, 135, 145, 152, 166, 180, 183, 192, 194, 225, 234, 236, 248, 254, 261, 261, 266, 272, 273, 294, 303, 303, 306, 306, 307, 316, 352, 356, 360, 382, 390, 405, 422, 424, 447, 451, 458, 479, 486, 516, 527, 545, 569, 585, 588, 599, 617, 625, 696, 715, 792, 807, 863, 926], "q = (1, 0, 0)": [54, 60, 73, 81, 88, 96, 100, 105, 106, 116, 118, 124, 158, 176, 176, 191, 195, 198, 228, 229, 235, 250, 251, 255, 264, 275, 278, 281, 284, 300, 301, 308, 309, 309, 322, 326, 347, 361, 362, 381, 397, 409, 420, 442, 449, 457, 468, 487, 494, 507, 548, 558, 571, 585, 618, 629, 662, 702, 748, 758, 795, 839, 901], "q = (1/2, 1/2, 1/2)": [62, 70, 90, 98, 115, 117, 141, 159, 162, 168, 172, 181, 185, 197, 198, 202, 223, 228, 243, 249, 259, 263, 267, 269, 280, 295, 318, 325, 332, 335, 342, 351, 358, 365, 388, 392, 398, 399, 404, 411, 436, 449, 451, 456, 473, 474, 484, 486, 494, 500, 527, 592, 596, 635, 640, 651, 653, 763, 773, 774, 776, 834, 845], "q = (1, 0, 1/2)": [62, 68, 75, 87, 94, 96, 104, 105, 115, 116, 131, 143, 144, 165, 168, 193, 195, 208, 220, 224, 232, 251, 251, 254, 261, 270, 272, 273, 285, 298, 302, 304, 308, 316, 318, 355, 355, 374, 385, 390, 406, 407, 422, 423, 452, 454, 458, 477, 508, 544, 545, 554, 556, 589, 613, 617, 636, 710, 729, 797, 805, 841, 906], "q = (1/2, 1/2, 0)": [63, 69, 94, 95, 114, 118, 130, 139, 160, 167, 176, 182, 186, 187, 201, 211, 231, 233, 241, 246, 254, 256, 274, 281, 294, 301, 302, 313, 332, 332, 338, 349, 364, 365, 377, 381, 388, 400, 402, 409, 440, 447, 452, 460, 463, 476, 486, 490, 498, 505, 527, 592, 597, 631, 634, 662, 667, 740, 756, 776, 777, 843, 852]}, "dispersion_cm-1": {"(ζ, 0, 0)": {"ζ = 0": [0, 0, 0, 71, 78, 92, 99, 104, 116, 118, 131, 134, 151, 176, 177, 196, 197, 228, 232, 232, 244, 245, 247, 250, 265, 275, 278, 279, 284, 299, 302, 302, 307, 312, 319, 328, 335, 360, 378, 381, 395, 410, 418, 441, 446, 457, 458, 487, 506, 519, 535, 548, 585, 600, 613, 618, 669, 695, 745, 751, 803, 840, 908], "ζ = 1/2*": [36, 42, 61, 73, 84, 92, 98, 101, 109, 121, 123, 131, 156, 176, 177, 185, 197, 223, 229, 230, 235, 249, 250, 250, 267, 273, 275, 278, 288, 300, 301, 304, 308, 310, 322, 327, 342, 359, 369, 382, 395, 410, 419, 440, 449, 457, 464, 488, 498, 513, 547, 548, 584, 585, 618, 623, 665, 699, 748, 753, 799, 840, 904], "ζ = 1": [54, 60, 73, 81, 88, 96, 100, 105, 106, 116, 118, 124, 158, 176, 176, 191, 195, 198, 228, 229, 235, 250, 251, 255, 264, 275, 278, 281, 284, 300, 301, 308, 309, 309, 322, 326, 347, 361, 362, 381, 397, 409, 420, 442, 449, 457, 468, 487, 494, 507, 548, 558, 571, 585, 618, 629, 662, 702, 748, 758, 795, 839, 901]}, "(0, ζ, 0)": {"ζ = 0": [0, 0, 0, 71, 78, 92, 99, 115, 118, 126, 131, 132, 142, 177, 188, 196, 197, 219, 228, 232, 232, 245, 250, 252, 261, 278, 279, 284, 297, 299, 302, 307, 307, 319, 326, 334, 335, 360, 378, 381, 395, 409, 418, 446, 457, 458, 479, 494, 506, 519, 548, 574, 585, 613, 618, 629, 669, 696, 745, 751, 779, 840, 901], "ζ = 1/2*": [63, 69, 94, 96, 113, 116, 128, 141, 162, 172, 174, 183, 184, 187, 192, 219, 231, 232, 241, 246, 253, 256, 274, 280, 293, 301, 303, 313, 330, 332, 341, 348, 364, 365, 376, 384, 387, 401, 402, 407, 440, 448, 450, 460, 467, 476, 481, 493, 496, 507, 527, 592, 597, 631, 634, 662, 667, 739, 756, 776, 777, 843, 852], "ζ = 1": [54, 60, 73, 81, 88, 96, 100, 105, 106, 116, 118, 124, 158, 176, 176, 191, 195, 198, 228, 229, 235, 250, 251, 255, 264, 275, 278, 281, 284, 300, 301, 308, 309, 309, 322, 326, 347, 361, 362, 381, 397, 409, 420, 442, 449, 457, 468, 487, 494, 507, 548, 558, 571, 585, 618, 629, 662, 702, 748, 758, 795, 839, 901]}, "(0, 0, ζ)": {"ζ = 0": [0, 0, 0, 71, 82, 92, 99, 104, 116, 118, 131, 132, 142, 176, 177, 196, 197, 224, 228, 232, 245, 247, 250, 251, 267, 275, 278, 279, 296, 299, 302, 305, 307, 319, 322, 335, 360, 366, 378, 390, 395, 410, 418, 445, 457, 458, 478, 486, 506, 519, 548, 568, 585, 599, 613, 618, 633, 669, 739, 751, 840, 856, 924], "ζ = 1/4*": [24, 38, 60, 73, 86, 88, 102, 107, 116, 121, 127, 139, 149, 159, 188, 196, 198, 213, 219, 234, 240, 248, 251, 255, 265, 273, 274, 276, 294, 301, 303, 307, 308, 312, 316, 346, 360, 361, 376, 390, 407, 411, 422, 447, 454, 458, 476, 490, 509, 523, 546, 569, 587, 589, 613, 617, 624, 683, 726, 771, 827, 861, 925], "ζ = 1/2": [52, 64, 68, 72, 76, 77, 108, 116, 126, 126, 135, 145, 152, 166, 180, 183, 192, 194, 225, 234, 236, 248, 254, 261, 261, 266, 272, 273, 294, 303, 303, 306, 306, 307, 316, 352, 356, 360, 382, 390, 405, 422, 424, 447, 451, 458, 479, 486, 516, 527, 545, 569, 585, 588, 599, 617, 625, 696, 715, 792, 807, 863, 926]}}, "density_of_states": {"bin_width_cm-1": 50, "percent_of_modes": [0, 7, 8, 8, 10, 11, 9, 9, 6, 7, 5, 4, 4, 3, 2, 3, 2, 1, 0]}, "mean_frequency_cm-1": 366, "mean_frequency_by_element_cm-1": {"Rb": 98, "Ti": 315, "O": 430}, "debye_temperature_of_the_mean_frequency_K": 702, "widest_gap_cm-1": 0, "zero_point_energy_meV_per_atom": 68.0, "vibrational_free_energy_meV_per_atom": {"50 K": 68, "100 K": 66, "200 K": 58, "298 K": 42, "600 K": -43, "1000 K": -210}, "vibrational_entropy_J_per_K_mol_atoms": {"50 K": 1.2, "100 K": 4.5, "200 K": 12.2, "298 K": 19.0, "600 K": 33.9, "1000 K": 46.0}, "isochoric_heat_capacity_J_per_K_mol_atoms": {"50 K": 2.6, "100 K": 7.4, "200 K": 15.0, "298 K": 18.9, "600 K": 23.0, "1000 K": 24.2}, "isochoric_specific_heat_at_298_K_J_per_g_K": 0.596, "mean_on_site_force_constant_N_per_m": {"Rb": 57, "Ti": 367, "O": 210}, "rms_displacement_along_one_axis_at_298_K_Å": null, "rms_displacement_along_one_axis_at_0_K_Å": null, "rms_displacement_by_axis_at_298_K_Å": null}, "structure": {"cell": {"a": 15.974, "b": 3.812, "c": 9.123, "beta": 100.49}, "sites": [["Rb", "4i", 0.455, 0, 0.2503], ["Ti", "4i", 0.1144, 0, 0.0953], ["Ti", "4i", 0.1742, 0, 0.4376], ["Ti", "4i", 0.234, 0, 0.78], ["O", "2a", 0, 0, 0], ["O", "4i", 0.0824, 0, 0.2896], ["O", "4i", 0.1393, 0, 0.6155], ["O", "4i", 0.1697, 0, 0.9172], ["O", "4i", 0.2383, 0, 0.2383], ["O", "4i", 0.2963, 0, 0.5718], ["O", "4i", 0.3588, 0, 0.89]], "relaxed_in": "r²SCAN", "starting_structure": "a calculated one from the Materials Project"}, "ground_state": {"method": "r²SCAN", "program": "dft", "energy_above_hull_meV_per_atom": 0, "magnetic_order": "none"}, "notes_on_the_results": {"notes": ["No mode is imaginary at the wavevectors that were calculated. Between them the interpolation dips to 13i cm⁻¹ in a few modes, which is probably its own error.", "The zone's boundary is listed only where a wave doubles the cell. The softest mode there has 42% of its kinetic energy on Ti, 29% on O and 29% on Rb, and moves the atoms mostly along a.", "The spectrum has no gap wider than 6 cm⁻¹.", "The displacements are unsettled and may be far off, and the sums at 50 to 200 K are less sure than the rest, since they rest on the longest waves, which the interpolation makes too soft."]}, "run_times": {"this_property": ["r²SCAN single point (21 atoms, 80 k-points): 18 s on 4 vCPUs (AMD EPYC).", "r²SCAN single point, 176 runs: from 11 s (21 atoms, 80 k-points) to 52 s (42 atoms, 40 k-points) on 16 vCPUs, summing to 77 min.", "r²SCAN DFPT permittivity and Born charges with their ground state (21 atoms, 36 k-points, further k-points of its own for the field's response): 25 s on 16 vCPUs (AMD EPYC).", "phonopy, phonon spectrum and thermal properties from given force constants (21 atoms): 10 s on 4 vCPUs (AMD EPYC).", "phonopy, phonon density of states from given force constants (21 atoms): 5 s on 4 vCPUs (AMD EPYC).", "phonopy, phonon dispersion from given force constants (21 atoms): 2 s on 4 vCPUs (AMD EPYC).", "Together these used 21 vCPU-hours."]}}